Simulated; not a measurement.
{"formula": "Y3Pd4As4", "space_group": "Immm", "property": "plasma frequency and Fermi velocity", "method": {"name": "r²SCAN", "program": "The DFT code and BoltzTraP2 26.3.1", "known_error": "In our tests on 28 metals, its plasma frequencies missed the measured ones by 13% in the median and were mostly too high, most of all in the magnets Fe and FeSn, at 1.7 and 2.6 times the measured."}, "notes": ["BoltzTraP2 interpolated the bands from 454 irreducible k-points. The sums over the Fermi surface are at 300 K, without spin–orbit coupling. The plasma frequency is Drude's, unscreened. All electrons are taken to have one mean free path λ, which isn't calculated. Correlations that make electrons heavier are left out."], "structure": {"cell": {"a": 4.156, "b": 7.138, "c": 13.94}, "sites": [["Y", "2a", 0, 0, 0], ["Y", "4j", 0.5, 0, 0.3716], ["Pd", "8l", 0, 0.2999, 0.3272], ["As", "4h", 0, 0.2003, 0.5], ["As", "4i", 0, 0, 0.2157]], "relaxed_in": "r²SCAN", "starting_structure": "a calculated one from the Alexandria database"}, "values": {"plasma_frequency_eV": 2.77, "rms_fermi_velocity_1e5_m_per_s": 4.55, "resistivity_times_mean_free_path_1e-16_ohm_m2": 30.9, "lowest_plasma_frequency_eV": 1.92, "highest_plasma_frequency_eV": 3.13, "resistivity_times_mean_free_path_along_best_axis_1e-16_ohm_m2": 24.4, "resistivity_times_mean_free_path_along_worst_axis_1e-16_ohm_m2": 56.8}, "ground_state": {"method": "r²SCAN", "program": "dft", "energy_above_hull_meV_per_atom": 34, "magnetic_order": "none"}, "notes_on_the_results": {"notes": ["The plasma frequency is 3.13 eV along b, 3.09 along a and 1.92 along c, with a root mean square of 2.77. On their own k-mesh, these sums have 0.27 states per eV and atom at the Fermi level.", "The resistivity times λ is 24.4 × 10⁻¹⁶ Ω m² along b, 25.9 along a and 56.8 along c, with a harmonic mean of 30.9."]}, "run_times": {"this_property": ["r²SCAN single point with band energies, 5 runs (11 atoms, 240 k-points): from 12 s (bands at 77 k-points) to 24 s (bands at 320 k-points) on 16 vCPUs (AMD EPYC), summing to 95 s.", "BoltzTraP2, band interpolation and Boltzmann transport, 3 runs (11 atoms, 4 bands): from 3 s (77 irreducible k-points) to 4 s (454 irreducible k-points) on 4 vCPUs (AMD EPYC), summing to 10 s.", "Together these used 26 vCPU-minutes."]}}